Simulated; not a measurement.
{"formula": "MnSiB", "space_group": "P2_1/m", "property": "band gap", "method": {"name": "HSE06, without phonons or spin–orbit coupling", "program": "dft", "known_error": "In our tests HSE06 closed several narrow gaps, of up to 0.3 eV, and an optical one of 0.75 eV. A zero can also be false where the real crystal has a lower symmetry."}, "caution": "Some of these results are doubtful; see the notes after them.", "structure": {"cell": {"a": 4.028, "b": 2.861, "c": 5.205, "beta": 100.77}, "sites": [["Mn", "2e", 0.1711, 0.25, 0.1847], ["Si", "2e", 0.7382, 0.25, 0.4508], ["B", "2e", 0.6345, 0.25, 0.0437]], "relaxed_in": "r²SCAN", "starting_structure": "a calculated one from the Alexandria database"}, "values": {"band_gap_eV": 0.0, "sizes_of_the_largest_moments_within_atomic_spheres_μB": {"Mn": 2.05}}, "ground_state": {"method": "r²SCAN", "program": "dft", "energy_above_hull_meV_per_atom": 93, "band_gap_eV": 0.0, "magnetic_order": "antiferromagnetic", "kind_of_order_is_decided_in_this_method": false}, "notes_on_the_results": {"notes": ["The moments change markedly in HSE06: one on Mn is 2.05 μB, against 0.58 μB in r²SCAN.", "The remaining notes are on the crystal's structure and ground state.", "The magnetic order is undecided, since the lowest states are too close to rank with confidence. DFT often gives a metal weak moments that the real one lacks, so this one's may not be real."]}, "run_times": {"this_property": ["HSE06 single point with band energies (6 atoms, 252 k-points, bands at 8 k-points, spin-polarised): 13 min on 16 vCPUs (AMD EPYC).", "HSE06 single point (6 atoms, 252 k-points, spin-polarised): 2.5 min on 16 vCPUs (AMD EPYC).", "Together these used 4.2 vCPU-hours."]}}